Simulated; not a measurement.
{"formula": "Au4In2Ge", "space_group": "P-1", "property": "Mössbauer parameters", "of": {"nucleus": "197Au"}, "method": {"name": "r²SCAN", "program": "dft", "known_error": "Those of linear gold(I) were 11 to 38% too small, and those of square-planar gold(III) up to 1.9 mm/s off, most of all where the measured one is near zero."}, "notes": ["Spin–orbit coupling is left out, which can move the gradients at and beside Au and In. In our tests it moved some heavy elements' by next to nothing, and Bi's in Bi₂Se₃ by over half.", "Where the asymmetry is near 1, the signs and Vzz's axis say little.", "The line was fitted to shifts from −1.47 to +2.45 mm/s, so one outside that range may be further off."], "structure": {"cell": {"a": 6.143, "b": 6.955, "c": 6.944, "alpha": 84.72, "beta": 89.4, "gamma": 87.13}, "sites": [["Au", "2i", 0.0132, 0.3302, 0.389], ["Au", "2i", 0.1848, 0.9092, 0.8932], ["Au", "2i", 0.318, 0.5054, 0.8651], ["Au", "2i", 0.404, 0.8165, 0.5502], ["In", "2i", 0.2349, 0.6604, 0.2335], ["In", "2i", 0.3072, 0.1737, 0.134], ["Ge", "2i", 0.2679, 0.2179, 0.6651]], "relaxed_in": "r²SCAN", "starting_structure": "a calculated one from the Alexandria database"}, "values": {"sites": {"Au1": {"isomer_shift_mm_per_s": null, "quadrupole_splitting_mm_per_s": -1.42, "Vzz_1e21_V_per_m2": -13.3, "asymmetry": 0.26, "Vzz_axis": "at 25° to its shortest bond (to Ge)"}, "Au2": {"isomer_shift_mm_per_s": null, "quadrupole_splitting_mm_per_s": 1.49, "Vzz_1e21_V_per_m2": 13.9, "asymmetry": 0.22, "Vzz_axis": "at 90° to its shortest bond (to Ge)"}, "Au3": {"isomer_shift_mm_per_s": null, "quadrupole_splitting_mm_per_s": 2.06, "Vzz_1e21_V_per_m2": 18.8, "asymmetry": 0.44, "Vzz_axis": "at 88° to its shortest bond (to Ge)"}, "Au4": {"isomer_shift_mm_per_s": null, "quadrupole_splitting_mm_per_s": 2.11, "Vzz_1e21_V_per_m2": 17.7, "asymmetry": 0.88, "Vzz_axis": "at 68° to its shortest bond (to Ge)"}}}, "ground_state": {"method": "r²SCAN", "program": "dft", "energy_above_hull_meV_per_atom": 60, "magnetic_order": "none"}, "notes_on_the_results": {"notes": ["The parameters are for atoms at rest. Velocities are for the γ ray of 77.3 keV. The splitting has the sign of eQVzz, for the ground level's tabulated quadrupole moment Q of +547 mb (Stone, IAEA, INDC(NDS)-0833, 2021). A site's number counts its element's sites in the structure's order.", "At Au1 the isomer shift comes out as +2.80 mm/s.", "At Au2 the isomer shift comes out as +2.28 mm/s.", "At Au3 the isomer shift comes out as +2.92 mm/s.", "At Au4 the isomer shift comes out as +2.92 mm/s.", "By Löwdin's projections in the DFT code, Au2's d orbitals hold 9.64 electrons, and dxy + dx²−y² − (dxz + dyz)/2 − dz² is −0.06, with z along the axis of Vzz; Au3's d orbitals hold 9.66 electrons, and dxy + dx²−y² − (dxz + dyz)/2 − dz² is −0.06, with z along the axis of Vzz; Au4's d orbitals hold 9.66 electrons, and dxy + dx²−y² − (dxz + dyz)/2 − dz² is −0.07, with z along the axis of Vzz. These counts move charge from anions to cations, so they compare only between sites with like neighbours, and to about 0.03 electron. A positive imbalance makes Vzz more positive, but uneven p orbitals, which aren't counted, often outweigh it.", "The isomer shift is against a source in Pt, from the density at the nucleus by a straight line that is fitted to the measured shifts of 12 sites. It misses those by nearly a fifth of their range, so the shift isn't given as a value."]}, "run_times": {"this_property": ["r²SCAN single point with electric field gradients (14 atoms, 630 k-points): 75 s on 16 vCPUs (Intel Xeon).", "r²SCAN single point with electric field gradients on a coarser k-mesh as a check (14 atoms, 320 k-points): 72 s on 16 vCPUs (Intel Xeon).", "r²SCAN single point (14 atoms, 320 k-points): 26 s on 16 vCPUs (AMD EPYC).", "Together these used 46 vCPU-minutes."]}}